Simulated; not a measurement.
{"formula": "PdSn2", "space_group": "I4_1/acd", "property": "relaxed structure and ground state", "method": {"name": "LAK", "program": "VASP 6.6.1", "in_general": "The crystal is relaxed with density functional theory in VASP, a plane-wave PAW code, using LAK, a meta-GGA functional, with spin. DFT starts from a learned potential's guess (PET-MAD or PET-OMat) where that lies near the starting structure, and from the starting structure too where the guess goes far. A few collinear magnetic orders are tried wherever a moment survives, and the relaxation keeps the starting symmetry unless such an order lowers it. All this is at 0 K, for perfectly ordered crystals, without zero-point energy, spin–orbit coupling, a Hubbard U or long-range dispersion forces. VASP gives the energies, forces and stresses, and our own optimiser moves the atoms and the cell, with the stress corrected for the finite cutoff."}, "structure": {"origin_choice": 2, "cell": {"a": 6.7, "c": 25.134}, "sites": [["Pd", "16d", 0, 0.25, 0.3166], ["Sn", "16e", 0.253, 0, 0.25], ["Sn", "16f", 0.1586, 0.4086, 0.125]], "relaxed_in": "LAK", "starting_structure": "a measured one from the Crystallography Open Database", "before_relaxation": {"space_group": "I4_1/acd", "origin_choice": 2, "cell": {"a": 6.491, "c": 24.353}, "sites": [["Pd", "16d", 0, 0.25, 0.3167], ["Sn", "16e", 0.2474, 0, 0.25], ["Sn", "16f", 0.1578, 0.4078, 0.125]]}}, "values": {"volume_Å3_per_atom": 23.51, "density_g_per_cm3": 8.1, "formation_energy_eV_per_atom": -0.147, "band_gap_eV": 0.0, "magnetic_order": "none"}, "measured": ["Measured at an unlisted temperature: a = 6.491 Å and c = 24.353 Å (Solid State Sciences 6, 147, 2004; COD 1536200). The relaxed volume is 10.0% larger. In the measured cell, the relaxed fractional coordinates put every atom within 0.04 Å of its measured place."], "notes_on_the_results": {"notes": ["Relaxed PdSn₂: space group I4_1/acd, 24 atoms in the primitive cell, 23.51 Å³ per atom, 8.10 g/cm³", "Neighbours: Pd has 8 Sn (2 at 2.89, 2 at 2.91 and 4 at 2.92 Å) and 1 Pd at 2.93 Å. Sn1 has 4 Pd (2 at 2.89 and 2 at 2.91 Å) and 6 Sn (2 at 3.26 and 4 at 3.35 Å). Sn2 has 4 Pd at 2.92 Å and 3 Sn (1 at 3.01 and 2 at 3.26 Å).", "Formation energy: −0.147 eV per atom, from fcc Pd (space group Fm-3m, ferromagnetic in LAK, unlike the real metal) and grey Sn (space group Fd-3m).", "Magnetism: no moments. No lower state came from starting with parallel spins.", "Band gap (LAK): none, so it is a metal. The density of states at the Fermi level, averaged over about 0.1 eV, is 0.39 per eV per atom."]}, "run_times": {"this_calculation": ["The learned potential PET-MAD, first guess at the structure, which DFT may not use (24 atoms): 11 s on 4 vCPUs (AMD EPYC).", "VASP, LAK single point (24 atoms, 9 k-points, spin-polarised, light settings): 17 min on 4 vCPUs (Intel Xeon).", "VASP, LAK single point, 3 runs (24 atoms): from 6.9 min (75 k-points, light settings) to 21 min (75 k-points, spin-polarised, light settings) on 16 vCPUs, summing to 41 min.", "The learned potential PET-OMat, finite-difference Hessian to precondition DFT's relaxation, 2 runs (24 atoms): 8 s each on 4 vCPUs (Intel Xeon).", "VASP, LAK relaxation, 2 runs (24 atoms): 70 min (75 k-points, 8 steps) and 2.5 h (100 k-points, 3 steps) on 16 vCPUs.", "VASP, LAK single point with band energies (24 atoms, 100 k-points, bands at 49 k-points): 47 min on 16 vCPUs (AMD EPYC).", "Together these used 83 vCPU-hours."]}}